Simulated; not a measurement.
{"formula": "Sr2GeO4", "space_group": "Fddd", "property": "point defect", "of": {"defect": "O vacancy"}, "method": {"name": "r²SCAN supercell at one k-point, searched from several starting structures in PBEsol, corrected for its size, and set against HSE06's band edges", "program": "VASP 6.6.1, with our DFT code for the band edges and the permittivity, and pydefect 0.10.1 for the correction", "known_error": "Seven anion vacancies' levels were 0.6 eV from measured ones on average; formation energies were 0.5 eV off for Schottky and Frenkel pairs, nearly all in halides, and a like calculation of neutral oxygen vacancies was 0.8 eV off."}, "notes": ["Charges from +2 to 0 were calculated, in a supercell of 56 atoms whose images lie 10.5 Å apart. There, at one mean-value k-point, away from Γ, VASP relaxed six defect structures with PBEsol, and then, with r²SCAN, the best at each charge that the defect held. A relaxation stops, often at its first step in the second functional, once it is predicted to gain under 4 meV more in the first or 8 meV in the second, and that gain is counted. One that runs out of steps may have up to 50 meV left. The size correction (after Kumagai and Oba) uses a static permittivity of 7.5 to 9.4 by axis.", "The remaining notes are on the crystal's structure and ground state.", "The gap in r²SCAN is typically 20 to 30% too narrow, by our tests."], "caution": "Some of these results are doubtful; see the notes after them.", "structure": {"origin_choice": 2, "cell": {"a": 6.574, "b": 10.463, "c": 13.05}, "sites": [["Sr", "16f", 0.125, 0.439, 0.125], ["Ge", "8a", 0.125, 0.125, 0.125], ["O", "32h", 0.0327, 0.2689, 0.4441]], "relaxed_in": "r²SCAN", "starting_structure": "a calculated one from the Alexandria database"}, "values": {"host_band_gap_eV": 5.23, "stable_charges": [2, 0], "further_charges_may_be_stable": true, "transition_levels": [{"charges": "+2/0", "above_valence_band_eV": 2.48, "below_conduction_band_eV": 2.75}], "formation_energy_with_fermi_level_at_valence_band_top_eV": {"+2": -4.14, "+1": -1.54, "0": 0.82}, "formation_energy_with_fermi_level_in_mid_gap_eV": 0.82, "growth_for_these_energies": {"favours_the_defect": "most", "chemical_potentials_from_elements_at_0_K_eV": {"O": -3.48}, "in_equilibrium_with": ["elemental Ge", "solid Sr₃GeO₅ from the Materials Project"]}, "opposite_growth": {"chemical_potentials_from_elements_at_0_K_eV": {"O": -1.1}, "in_equilibrium_with": ["O₂ gas at 1000 K and 1 bar"], "adds_to_formation_energy_eV": 2.38}, "capture_of_a_carrier": {"charge_before": 2, "captures": "electron", "zero_phonon_line_eV": 2.63, "relaxation_energy_eV": 1.92, "mean_phonon_energy_meV": 14, "huang_rhys_factor": 139.2, "classical_barrier_to_nonradiative_capture_eV": 0.07, "emission_peak_if_radiative_eV": null, "emission_width_at_300_K_eV": null}}, "ground_state": {"method": "r²SCAN", "program": "our DFT code", "energy_above_hull_meV_per_atom": 22, "magnetic_order": "none"}, "notes_on_the_results": {"notes": ["Aligned by the mean electrostatic potential, HSE06's valence-band top lies 0.80 eV below r²SCAN's, and its conduction-band bottom 0.27 eV above r²SCAN's, whose gap is 4.17 eV with the supercell's settings. Unless it is said below, a deep level stays put while those edges move, so its depth changes by that edge's shift.", "The level (+2/0) takes more than one electron at once (negative U), and there the charge +1 lies 0.12 eV higher.", "At a charge of +2, one Ge atom nearby moves 1.0 Å away from the site, and then has 4 O at 1.75 to 1.92 Å. At a charge of 0, its nearest Ge (at first 1.77 Å away) moves about 0.3 Å inwards.", "At a charge of +2 the defect can capture an electron from the conduction-band bottom, which frees 2.63 eV. The atoms then move, by 12.4 amu^½ Å in mass-weighted distance, and give 1.92 eV to phonons, so the emission peaks at 0.72 eV. Of that relaxation, 0.37 eV is the correction for the cell's size, mostly for the ions' polarisation beyond it. The motion and its forces are only those within the cell. By the forces that set off that motion, the phonons' mean energy is 14 meV, and so the Huang–Rhys factor is 139. That makes the band 0.38 eV wide at half its height in the cold, and 0.75 eV at 300 K. The two states' parabolas cross 0.07 eV up, which is the classical barrier to capture without light. Any error in HSE06's gap passes into these energies. This capture is at the level (+2/+1), 2.60 eV above the valence-band top and 2.63 eV below the conduction-band bottom. That isn't among the levels above, since the state at a charge of +1 misses being stable by 0.12 eV where it comes nearest. In that state, with one unpaired electron and 91% of the atoms' spin on one Ge and three O, its nearest Ge (at first 1.77 Å away) moves about 0.1 Å inwards. Stiff modes rule the phonons' mean energy, so the Huang–Rhys factor is a lower bound. By these energies so much of what the capture frees goes to phonons that it would hardly give light, so its peak and width are only for information. In our tests in GaN, this method's emission peaks were 0.15 to 0.9 eV too low.", "No run was made at a negative charge, since the search stops where PBEsol shows no level of the defect's own for more electrons, so such a state isn't ruled out.", "O₂ is taken as no richer than at 1000 K and 1 bar, and all else is at 0 K. With the Fermi level less than 2.07 eV above the valence-band top its energy is below zero, so it would form until it had pushed the Fermi level back.", "Only the nearest neighbours are listed, so longer bonds may be left out. HSE06 often makes so wide a gap too narrow, by a few tenths of an eV or, in the widest, by over 2 eV, so levels may lie further from one edge or both than is given, and one just inside the true gap may be missed. The edges' error also passes into the formation energies of charged states, and of those with a shallow or localised carrier.", "The remaining notes are on the crystal's structure and ground state.", "The crystal lies 22 meV per atom above another structure of this formula, one from the Materials Project in space group Pna2_1."]}, "run_times": {"this_property": ["Our DFT code, r²SCAN single point (14 atoms, 45 k-points): 10 s on 4 vCPUs (AMD EPYC).", "Our DFT code, HSE06 single point with band energies (14 atoms, 3×3×3 k-mesh, bands at 2 k-points): 27 s on 16 vCPUs (AMD EPYC).", "Our DFT code, r²SCAN single point with band energies (14 atoms, 5×5×5 k-mesh, bands at 4 k-points): 11 s on 4 vCPUs (AMD EPYC).", "Our DFT code, r²SCAN DFPT Γ-point phonons, permittivity and Born charges with their ground state (14 atoms, 45 k-points, further k-points of its own for the field's response): 28 s on 16 vCPUs (AMD EPYC).", "pydefect, finite-size charge corrections, 8 runs: 2 to 3 s each on 4 vCPUs (AMD EPYC), summing to 18 s.", "Its runs, timed or not, include those on the perfect crystal, and any on an element, but not those behind its hull of competing phases."]}}